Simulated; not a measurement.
{"guest": "Ga", "face": "Ti₅Si₃(0001)", "about": "Ga in place of Si, from the face inwards. That bears on whether it gathers at the face of a growing film of Ti5Si3, or is buried in it. The face was cut from the crystal with a = 7.44, c = 5.10 Å, with Si and Ti outermost. In r²SCAN+rVV10 a thinner clean slab has a lower magnetic state, which isn't used.", "method": "Plane-wave PAW DFT in VASP 6.6.1, with its usual datasets at 450 eV. rev-vdW-DF2 made the structures, from the proposals of the learned potential PET-MAD. RPBE, BEEF-vdW and r²SCAN+rVV10 are single points on those, with all lengths scaled to each one's own lattice. The face is an ideal one, in a small cell with no other defect, and energies are electronic unless they say otherwise. The slab is Ti28Si18, 12.8 Å thick with its lowest 16 atoms held, in a cell of 0.48 nm² by 26.3 Å. Its k-mesh is 3×3 for structures and 5×5 for energies, which are extrapolated from a Gaussian smearing of 0.2 eV, and have a dipole correction. The slab's runs have no spin, and each state was tested for a magnet from one start in rev-vdW-DF2. Against rev-vdW-DF2's, lengths are +1.1% in RPBE, +0.2% in BEEF-vdW, +0.0% in r²SCAN+rVV10. The guest is counted from GaH3 less 3/2 H2, in the gas, and the atom that it replaces from solid Si, which needn't be in equilibrium with this compound.", "search": "One Si atom was replaced in each of 3 of its planes. At each site, PET-MAD relaxed 32 starts up to 1.5 Å off the site, and DFT the lowest one or two that stayed within 2.4 Å of it and left the other atoms on theirs. Any structure in which whole planes of the film had slid was set aside, even if lower, since these values are for the unfaulted film. The guest may be lower between the atoms, on top of the face, or where a neighbour has filled the site, none of which is sought here, and nor is any barrier.", "known_errors": ["Our check against measurements, mostly quoted ones, had only lone atoms in pure metals, with no halogen and only two on a lattice site. It added the interstitials' zero-point energies. For the deepest H's energy against the enthalpy of solution in the bulk, in 14 cases (H), rev-vdW-DF2 was off by a mean 0.11 eV (24% of their mean size), and by 21% in the changes between them, which met our mark. The first figure is 42% in RPBE, 52% in BEEF-vdW and 23% in r²SCAN+rVV10. For the face's state against the deepest, beside the enthalpy of segregation, in 15 cases (C, S, Si and H), rev-vdW-DF2 was off by a mean 0.29 eV (23% of their mean size), and by 56% in the changes between them, which missed our mark. The first figure is 25% in RPBE, 25% in BEEF-vdW and 30% in r²SCAN+rVV10. Those on a lattice site were off by 0.70 eV (50%) and 0.75 eV (79%), against measurements that we had marked beforehand as weak.", "In random samples, the differences between a case's states and tops moved by a mean 0.01 eV (1% of their mean size) and at most 0.10 eV, in 174 cases, with two more k-points each way in rev-vdW-DF2. Lone atoms' formation energies then moved by a mean 0.01 eV (1% of their mean size) and at most 0.14 eV, in 171 cases. The Bader charges' grid wasn't tested.", "Our DFT code, a second code with its own datasets, differed on the energies between states and tops by a mean 0.02 eV (1% of their mean size) and at most 0.14 eV, in 122 cases, and in r²SCAN+rVV10 by a mean 0.02 eV (1% of their mean size) and at most 0.15 eV, in 122 cases. It didn't repeat the formation energies.", "On lattice sites, a larger slab moved those differences in rev-vdW-DF2 by a mean 0.11 eV (13% of their mean size) and at most 0.53 eV, in 18 cases, and the formation energies by a mean 0.09 eV (5% of their mean size) and at most 0.59 eV, in 20 cases.", "Between the atoms, a larger slab moved those differences in rev-vdW-DF2 by a mean 0.08 eV (4% of their mean size) and at most 0.37 eV, in 9 cases, and the formation energies by a mean 0.05 eV (4% of their mean size) and at most 0.20 eV, in 9 cases.", "With three times the starts, on the same potential, 1 of 119 states and 1 of 15 tops were new or over 0.05 eV lower."], "sites": [{"site_under_the_outermost_atoms_Å": 0.0, "the_guest_lies": "in the site", "formation_energy_eV": {"rev-vdW-DF2": -0.82, "RPBE": -0.45, "BEEF-vdW": -0.68, "r²SCAN+rVV10": -0.81, "range": "0.37 eV, 54% of their mean size", "signs": "agree"}, "energy_over_that_at_5.1_Å_eV": {"rev-vdW-DF2": -0.17, "RPBE": -0.17, "BEEF-vdW": -0.26, "r²SCAN+rVV10": -0.07, "range": "0.19 eV, 113% of their mean size", "signs": "agree"}, "in_rev-vdW-DF2": {"move_off_the_site_Å": 0.23, "height_over_the_clean_face's_outermost_atoms_Å": 0.22, "nearest_neighbours_Å": {"Ti": [2.62, 2.62, 2.62, 2.62, 2.78, 3.01]}, "bader_charge_e": -1.06, "largest_move_of_a_film_atom_Å": 0.11, "it_and_its_neighbours_Å": "Ga 0.00 0.00 0.22; Ti -2.42 0.91 -0.19; Ti 0.42 2.55 -0.19; Ti -1.41 -1.75 -1.14; Ti 2.22 0.35 -1.14; Ti 1.37 -2.38 -0.23; Ti -0.55 0.96 -2.57"}}, {"site_under_the_outermost_atoms_Å": 2.6, "the_guest_lies": "in the site", "formation_energy_eV": {"rev-vdW-DF2": -0.68, "RPBE": -0.31, "BEEF-vdW": -0.46, "r²SCAN+rVV10": -0.79, "range": "0.48 eV, 86% of their mean size", "signs": "agree"}, "energy_over_that_at_5.1_Å_eV": {"rev-vdW-DF2": -0.03, "RPBE": -0.03, "BEEF-vdW": -0.04, "r²SCAN+rVV10": -0.04, "range": "0.01 eV, of values near zero", "signs": "too near zero to tell"}, "in_rev-vdW-DF2": {"move_off_the_site_Å": 0.01, "height_over_the_clean_face's_outermost_atoms_Å": -2.57, "nearest_neighbours_Å": {"Ti": [2.61, 2.61, 2.64, 2.64, 2.64, 2.69, 2.74, 2.74, 2.82], "Si": [2.98, 3.03]}, "bader_charge_e": -1.37, "largest_move_of_a_film_atom_Å": 0.05, "it_and_its_neighbours_Å": "Ga 0.00 0.00 -2.57; Ti -2.06 1.60 -2.57; Ti -2.06 -1.60 -2.57; Ti 0.77 2.17 -3.86; Ti 0.77 -2.17 -3.86; Ti -1.06 0.00 -0.15; Ti 2.69 0.00 -2.59; Ti 0.78 -2.18 -1.10; Ti 0.78 2.18 -1.10; Ti -1.12 0.00 -5.16; Si 1.56 0.00 -5.11; Si 1.61 0.00 -0.01"}}, {"site_under_the_outermost_atoms_Å": 5.1, "the_guest_lies": "in the site", "formation_energy_eV": {"rev-vdW-DF2": -0.65, "RPBE": -0.28, "BEEF-vdW": -0.42, "r²SCAN+rVV10": -0.75, "range": "0.47 eV, 90% of their mean size", "signs": "agree"}, "in_rev-vdW-DF2": {"move_off_the_site_Å": 0.02, "height_over_the_clean_face's_outermost_atoms_Å": -5.11, "nearest_neighbours_Å": {"Ti": [2.59, 2.59, 2.65, 2.65, 2.65, 2.65, 2.7, 2.81, 2.82], "Si": [2.97, 3.01]}, "bader_charge_e": -1.36, "largest_move_of_a_film_atom_Å": 0.07, "it_and_its_neighbours_Å": "Ga 0.00 0.00 -5.11; Ti -2.41 0.94 -5.11; Ti 0.39 2.56 -5.10; Ti -1.48 -1.78 -3.83; Ti 2.29 0.39 -3.83; Ti 2.28 0.39 -6.41; Ti -1.48 -1.78 -6.41; Ti 1.35 -2.34 -5.11; Ti -0.55 0.95 -2.52; Ti -0.55 0.95 -7.70; Si 0.79 -1.36 -2.59; Si 0.80 -1.38 -7.66"}}], "run_times": ["rev-vdW-DF2 single points on a crystal at several volumes in VASP, 2 runs (2 to 16 atoms): 395 to 1,258 s each on 16 vCPUs (AMD EPYC, Intel Xeon).", "RPBE single points on a crystal at several volumes in VASP, 2 runs (2 to 16 atoms): 23 to 595 s each on 16 vCPUs (AMD EPYC).", "BEEF-vdW single points on a crystal at several volumes in VASP, 2 runs (2 to 16 atoms): 395 to 1,285 s each on 16 vCPUs (AMD EPYC, Intel Xeon).", "r²SCAN+rVV10 single points on a crystal at several volumes in VASP, 2 runs (2 to 16 atoms): 367 to 1,272 s each on 16 vCPUs (AMD EPYC, Intel Xeon).", "a search with the learned potential PET-MAD, 4 runs (46 atoms): 36 to 53 s each on 16 vCPUs (AMD EPYC, Intel Xeon).", "rev-vdW-DF2 relaxation of a slab in VASP, with the learned potential PET-MAD choosing the steps, 5 runs (46 atoms): 838 to 2,364 s each on 16 vCPUs (AMD EPYC, Intel Xeon).", "rev-vdW-DF2 single point on a slab in VASP, with Bader's charges by critic2, 4 runs (46 atoms): 1,152 to 3,992 s each on 16 vCPUs (AMD EPYC, Intel Xeon).", "RPBE, BEEF-vdW and r²SCAN+rVV10 single points on a slab in VASP, 4 runs (46 atoms): 3,146 to 23,988 s each on 16 vCPUs (AMD EPYC, Intel Xeon).", "rev-vdW-DF2 test for spin in VASP, 4 runs (46 atoms): 4,896 to 7,607 s each on 16 vCPUs (AMD EPYC, Intel Xeon).", "rev-vdW-DF2 relaxation of a molecule, and its single points in four functionals, in VASP, 2 runs (2 to 4 atoms): 132 to 321 s each on 16 vCPUs (AMD EPYC)."]}